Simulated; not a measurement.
{"case": "Pt in place of Ti at the interface of TiN(001) on Si(001)", "method": "The results below are calculated by density functional theory, and not measured. Each follows the name of its functional. The learned potential PET-MAD relaxed 79 starting structures. From its lowest, undistorted sites and displacements of the best, r²SCAN in our DFT code (PAW, 500 eV, Gaussian smearing of 0.1 eV) relaxed 17 to 0.02 eV/Å on a shifted 3×3 k-mesh, and gave the listed sites' values on 5×5. The slab has a dipole correction. Its two ends are held, at the distance that PET-MAD's relaxation or else the clean cell gave, unless r²SCAN's stress across it was over 0.3 GPa and so reset that. HSE06, also in our DFT code, ran on the whole cell at r²SCAN's structures. Its value is its difference from r²SCAN on 2×2, added to r²SCAN's. Taking that on 2×2 with another shift instead moves the energies and shifts that are given by up to 0.01 eV. For 3 of HSE06's sites our DFT code warned that a state with a gap or unpaired electrons might lie lower, which wasn't pursued. Band edges are the bulk crystal's in the same functional, placed in the cell by the potential at its atoms. For the lower density, only each region's lowest site, and any undistorted rival of a distorted one, were relaxed again by r²SCAN in a wider cell, with spin where they had it and values on 3×3. The meshes leave a change of under about 0.03 eV between the densities unresolved. A site has spin only where a moment is given. Nothing has spin–orbit coupling.", "check_against_measurements": "This method failed its check against measurements: r²SCAN missed 14 segregation and partition energies at silicides and germanides by 0.46 eV (root mean square), against 0.28 eV for guessing zero, though nearly all of those rest on one study each and about half weren't at equilibrium. Its shifts at the lowest site missed 22 measured changes in the effective barrier, mostly at unknown densities of dopant, by 0.26 eV, against 0.29 eV for guessing no change, and had the right sign for only 11 of the 15 that were 0.1 eV or more. No measurement tested the segregation energy from the semiconductor's interior, which site is lowest, the barriers themselves, or any value in HSE06 or at the lower density.", "numerical_checks": "In 24 cases at contacts, r²SCAN single points in VASP came within 0.08 eV of our DFT code's for one segregation energy each and any shift, and a finer k-mesh moved those by up to 0.04 eV. A longer search found no lower site for that energy but for a form of Se in Si that only a dense sheet can take. A slab thinner by a fifth moved four dopants' energies at one contact by up to 0.07 eV from the semiconductor's interior and 0.13 eV from the metal's.", "limits": "This is one ordered interface at 0 K, with one dopant atom in each cell. It has no steps, dislocations, vacancies, clusters or second phases, which can dominate a real sample, and nothing tests whether so much of the dopant would dissolve.", "interface": "Calculated figures here are r²SCAN's, unless another method is named. TiN (rock salt, space group Fm-3m, with a = 4.23 Å before straining) is laid with its (001) face on Si(001), and its [1 0 0] direction along the semiconductor's [3 1 0]. The semiconductor has r²SCAN's own lattice, and the contact is strained to fit it, by +1.7% both along that direction and across it. That leaves it under a mean tension of 7.1 GPa, which a relaxed film lacks. That stress lowers a dopant's energy inside the contact by about 0.22 eV for each 5 Å³ that it adds, and does the opposite for one that shrinks the crystal. This orientation was picked because it fits a small cell, and needn't be the one in which a real film grows. The Si ends in a plane of 5 Si, with 2 bonds between those atoms. The next plane has 8 Ti and 8 N, and the one over it 8 Ti and 8 N. The bonds from the semiconductor to the contact, up to 1.2 times the sum of the covalent radii, are 6 Si–Ti of 2.56 to 2.91 Å and 2 Si–N of 1.84 to 1.86 Å. The slab has 30 Å of the semiconductor under 15 Å of the contact. The contact's far face is held on the strained crystal's sites, and is bare. Hydrogen closes every bond of the semiconductor's far face. The learned potential PET-MAD searched over where the contact begins and how the two lie, and r²SCAN relaxed 2 of its lowest structures. The lowest of those was taken. Short anneals with that potential then found no lower arrangement of the same atoms, and in r²SCAN another is only 0.18 eV higher. The search may have missed a lower structure, and kept only abrupt ones, so any mixing or further reaction of the two crystals is left out. The structure wasn't compared with a measured one.", "definitions": "The segregation energy is that of the cell with Pt on the lowest site found at the interface, less that with it on the lowest found in one side's interior, both in place of Ti. It is negative where the dopant prefers the interface, which reaches from about 3.0 Å under the boundary to 4.3 Å over it. The boundary is the height at which Si, below, meets TiN. The energies in sites count from that lowest site at the interface. Every cell is neutral and has one dopant, so in an interior too the dopants form a sheet. Its carriers can pass to the other side, 1 to 2 nm away, so that reference isn't a bulk crystal's at a set Fermi level. The shift is the doped cell's barrier for electrons less the clean cell's, from the electrostatic potential at the deep atoms of each side, so that it includes any band bending in the first 1 to 2 nm. The barrier for holes changes by as much the other way. A barrier lies between the Fermi level and a band edge of bulk Si, and is negative where the Fermi level is in that band. It wasn't tried in place of Si or N or as an interstitial, where it may lie lower.", "warnings": ["HSE06 had a coarse k-mesh here, on which other contacts' shifts were up to about 0.1 eV off.", "In r²SCAN the fit leaves TiN under a mean tension of 7.1 GPa, which can move a misfitting dopant's energy there by tenths of an eV from a relaxed film's."], "dopant_density_in_1e14_per_cm2": 1.35, "segregation_energy_eV": {"from the interior of TiN": {"r2SCAN": -4.39, "HSE06": -4.35}}, "electron_barrier_shift_eV": {"r2SCAN": 0.14, "HSE06": 0.16}, "lowest_site_at_the_interface": {"relaxed_in": "r2SCAN", "place": "the first atomic layer of TiN", "sort": "in place of Ti", "height_over_the_boundary_A": 0.0, "neighbours": "1 N at 2.10 Å and 2 Si at 2.30 to 2.33 Å", "replaces_atom": 144, "moved_off_that_site_A": 1.2}, "barriers_eV": {"r2SCAN": {"clean": {"for electrons": 0.54, "for holes": 0.24}, "doped": {"for electrons": 0.68, "for holes": 0.1}}, "HSE06": {"clean": {"for electrons": 0.68, "for holes": 0.47}, "doped": {"for electrons": 0.84, "for holes": 0.31}}}, "at_a_lower_density_in_r2SCAN": {"dopant_density_in_1e14_per_cm2": 0.67, "segregation_energy_eV": {"from the interior of TiN": -4.24}, "electron_barrier_shift_eV": 0.06, "neighbours_at_the_interface": "1 N at 2.12 Å and 2 Si at 2.30 to 2.33 Å"}, "sites": [{"relaxed_in": "r2SCAN", "place": "the interface", "sort": "in place of Ti", "height_over_the_boundary_A": -0.6, "neighbours": "1 N at 1.99 Å and 2 Si at 2.27 to 2.35 Å", "replaces_atom": 126, "moved_off_that_site_A": 2.4, "counts_as_the_interface": true, "energy_eV": {"r2SCAN": 0.58}, "electron_barrier_shift_eV": {"r2SCAN": -0.02}}, {"relaxed_in": "r2SCAN", "place": "the interface", "sort": "in place of Ti", "height_over_the_boundary_A": -0.4, "neighbours": "1 N at 2.13 Å and 3 Si at 2.28 to 2.54 Å", "replaces_atom": 126, "moved_off_that_site_A": 1.8, "largest_move_of_another_atom_A": 0.8, "counts_as_the_interface": true, "energy_eV": {"r2SCAN": 0.06, "HSE06": 0.15}, "electron_barrier_shift_eV": {"r2SCAN": 0.04, "HSE06": 0.08}}, {"relaxed_in": "r2SCAN", "place": "the interface", "sort": "in place of Ti", "height_over_the_boundary_A": -0.3, "neighbours": "1 N at 2.09 Å and 3 Si at 2.32 to 2.47 Å", "replaces_atom": 156, "moved_off_that_site_A": 1.6, "counts_as_the_interface": true, "energy_eV": {"r2SCAN": 0.15}, "electron_barrier_shift_eV": {"r2SCAN": -0.02}}, {"relaxed_in": "r2SCAN", "place": "the first atomic layer of TiN", "sort": "in place of Ti", "height_over_the_boundary_A": 0.0, "neighbours": "1 N at 2.10 Å and 2 Si at 2.30 to 2.33 Å", "replaces_atom": 144, "moved_off_that_site_A": 1.2, "counts_as_the_interface": true, "energy_eV": {"r2SCAN": 0.0, "HSE06": 0.0}, "electron_barrier_shift_eV": {"r2SCAN": 0.14, "HSE06": 0.16}}, {"relaxed_in": "r2SCAN", "place": "the interior of TiN", "sort": "in place of Ti", "height_over_the_boundary_A": 7.3, "neighbours": "3 N at 1.99 to 2.34 Å", "replaces_atom": 214, "moved_off_that_site_A": 0.7, "counts_as_the_interface": false, "energy_eV": {"r2SCAN": 4.39, "HSE06": 4.35}}, {"relaxed_in": "r2SCAN", "place": "the interior of TiN", "sort": "in place of Ti", "height_over_the_boundary_A": 9.0, "neighbours": "6 N at 1.93 to 2.66 Å and 8 Ti at 2.64 to 3.20 Å", "replaces_atom": 216, "moved_off_that_site_A": 0.5, "counts_as_the_interface": false, "energy_eV": {"r2SCAN": 4.46}}], "change_in_an_electrons_potential_energy": {"about": "In r²SCAN, with the dopant on that lowest site: the median over the other atoms in slices of 4 Å, against the deep atoms of Si.", "height_over_the_boundary_A": [-30, -26, -21, -18, -15, -11, -6, -2, 2, 6, 11, 15], "eV": [0.0, 0.0, 0.0, 0.0, 0.0, 0.0, 0.0, -0.01, -0.11, -0.14, -0.14, -0.14]}, "structures": {"about": "Cartesian positions in Å, both relaxed in r²SCAN. The doped one has the lowest site at the interface, and began from PET-MAD's relaxed structure. Atoms count from 1.", "cell": [[3.8496, 7.6993, 0.0], [-7.6993, 3.8496, 0.0], [0.0, 0.0, 61.0836]], "boundary_z": 38.74, "held_atoms": [1, 2, 9, 10, 17, 18, 25, 26, 33, 34, 41, 42, 43, 44, 45, 46, 47, 48, 49, 50, 180, 181, 182, 183, 190, 191, 192, 193, 200, 201, 202, 203, 210, 211, 212, 213, 220, 221, 222, 223, 230, 231, 232, 233, 240, 241, 242, 243, 250, 251, 252, 253], "clean": ["Si 1.914 4.133 7.873", "Si -3.861 3.785 9.159", "Si -3.861 5.714 10.517", "Si -1.936 1.902 11.876", "Si -1.936 3.827 13.236", "Si -3.861 11.524 14.596", "Si -0.011 1.899 15.957", "Si -1.936 9.599 17.317", "Si 1.914 7.982 7.873", "Si -3.861 7.634 9.159", "Si -3.861 9.564 10.517", "Si -1.936 5.752 11.876", "Si -1.936 7.677 13.236", "Si -0.011 3.824 14.596", "Si -0.011 5.749 15.957", "Si -5.786 5.750 17.317", "Si -1.936 4.133 7.873", "Si -3.861 11.484 9.159", "Si -0.011 1.864 10.517", "Si -1.936 9.601 11.876", "Si -5.786 3.827 13.236", "Si -0.011 7.674 14.596", "Si -0.011 9.599 15.957", "Si 1.914 5.750 17.317", "Si -1.936 7.982 7.873", "Si -0.011 3.785 9.159", "Si -0.011 5.714 10.518", "Si -5.786 5.752 11.876", "Si 1.914 3.827 13.236", "Si -3.861 3.824 14.596", "Si -3.861 5.749 15.957", "Si -1.936 1.900 17.317", "Si -5.786 4.133 7.873", "Si -0.011 7.634 9.159", "Si -0.011 9.563 10.517", "Si 1.914 5.752 11.876", "Si 1.914 7.677 13.236", "Si -3.861 7.674 14.596", "Si -3.861 9.599 15.957", "Si -1.936 5.750 17.317", "H 1.915 5.606 7.671", "H -5.786 7.416 6.500", "H -1.936 1.756 7.670", "H 1.914 7.415 6.500", "H -1.935 3.566 6.500", "H -1.937 5.606 7.671", "H -1.935 9.455 7.669", "H -1.936 7.415 6.500", "H -5.785 5.606 7.670", "H -5.785 3.566 6.500", "Si -5.786 3.825 18.677", "Si -0.011 7.674 20.039", "Si -0.011 9.599 21.399", "Si 1.915 5.751 22.760", "Si 1.915 7.676 24.121", "Si -3.861 7.675 25.482", "Si -3.862 9.599 26.844", "Si -1.931 5.741 28.196", "Si -1.934 7.659 29.558", "Si -0.016 3.816 30.934", "Si 1.914 3.825 18.678", "Si -3.861 3.825 20.038", "Si -3.861 5.749 21.398", "Si -1.936 1.901 22.760", "Si -1.936 3.825 24.122", "Si -3.859 11.525 25.483", "Si -0.005 1.902 26.842", "Si -1.939 9.595 28.207", "Si -5.783 3.824 29.566", "Si -0.009 7.675 30.918", "Si 1.913 7.675 18.677", "Si -3.861 7.674 20.038", "Si -3.861 9.600 21.397", "Si -1.937 5.749 22.760", "Si -1.938 7.676 24.118", "Si -0.008 3.824 25.478", "Si -0.011 5.751 26.834", "Si -5.781 5.755 28.209", "Si 1.908 3.840 29.565", "Si -3.853 3.817 30.923", "Si -1.936 3.825 18.677", "Si 3.838 7.675 20.037", "Si -0.012 1.901 21.398", "Si -1.937 9.600 22.758", "Si -5.787 3.825 24.118", "Si -0.014 7.677 25.477", "Si -0.017 9.600 26.839", "Si 1.908 5.758 28.200", "Si 1.912 7.689 29.554", "Si -3.861 7.680 30.913", "Si -1.936 7.675 18.678", "Si -0.011 3.826 20.038", "Si -0.011 5.750 21.400", "Si -5.786 5.750 22.758", "Si -5.783 7.674 24.118", "Si -3.864 3.826 25.480", "Si -3.860 5.749 26.842", "Si -1.937 1.904 28.191", "Si -1.932 3.818 29.560", "Si 3.833 7.691 30.916", "Si -0.006 5.750 32.273", "Si -5.789 5.695 33.697", "Si -5.741 7.621 35.017", "Si -3.733 3.901 36.482", "Si -2.963 5.871 37.786", "Si -0.008 9.591 32.292", "Si 1.953 5.672 33.599", "Si 1.962 7.546 34.968", "Si -3.819 7.685 36.459", "Si -4.519 9.461 37.886", "Si -3.897 5.752 32.265", "Si -1.945 1.863 33.666", "Si -1.974 3.901 34.882", "Si 3.793 7.596 36.510", "Si -0.721 1.951 37.392", "Si -3.832 9.616 32.261", "Si -1.969 5.829 33.581", "Si -1.963 7.769 34.954", "Si -0.063 3.838 36.191", "Si -0.361 5.757 37.490", "Si -0.013 1.894 32.314", "Si -1.927 9.694 33.662", "Si -5.761 3.837 35.187", "Si -0.009 7.681 36.215", "Si -3.103 1.850 37.394", "Ti -3.265 11.116 39.940", "N -3.273 6.156 39.576", "Ti -4.254 9.092 41.889", "N -4.216 4.264 41.935", "Ti -5.172 7.151 44.004", "N -1.339 10.040 44.079", "Ti -2.174 8.205 39.939", "N -2.282 3.321 39.925", "Ti -3.243 6.187 41.915", "N 0.590 9.084 41.991", "Ti -4.233 4.269 44.041", "N -0.373 7.150 44.073", "Ti 0.635 9.079 39.910", "N 0.604 4.201 39.901", "Ti -0.355 7.158 41.972", "N -0.377 2.329 41.990", "Ti -1.345 5.231 44.060", "N 2.508 8.107 44.085", "Ti 1.414 6.198 39.751", "N -6.136 5.215 39.842", "Ti 0.592 4.277 41.978", "N -3.269 11.005 41.937", "Ti -0.367 2.331 44.083", "N -4.231 9.076 44.028", "Ti -5.302 7.080 39.928", "N -1.349 10.057 39.869", "Ti -6.168 5.240 41.971", "N -2.304 8.118 41.919", "Ti -3.266 10.995 44.045", "N -3.260 6.191 44.039", "Ti -4.230 4.161 39.938", "N -0.396 7.240 39.908", "Ti -1.325 10.029 41.971", "N -1.330 5.224 41.949", "Ti -2.305 8.112 44.018", "N -2.299 3.304 44.088", "Ti -1.272 5.145 39.907", "N 2.490 8.087 39.914", "Ti -2.272 3.283 42.001", "N 1.547 6.181 41.914", "Ti 0.589 9.085 44.088", "N 0.589 4.263 44.076", "Ti -0.381 2.341 39.912", "N -4.165 9.104 39.673", "Ti 2.481 8.090 41.983", "N -5.184 7.148 41.913", "Ti 1.546 6.180 44.089", "N -6.149 5.225 44.077", "Ti -6.142 5.226 46.181", "N -2.302 8.113 46.146", "Ti -3.265 11.001 48.260", "N -3.265 6.190 48.271", "Ti -4.226 9.077 50.367", "N -4.226 4.264 50.373", "Ti -5.188 7.151 52.482", "N -1.338 10.038 52.482", "Ti -6.150 5.226 54.584", "N -2.300 8.113 54.584", "Ti -1.346 10.042 46.184", "N -1.339 5.227 46.161", "Ti -2.299 8.114 48.263", "N -2.303 3.304 48.284", "Ti -3.263 6.188 50.359", "N 0.586 9.075 50.373", "Ti -4.225 4.263 52.482", "N -0.376 7.151 52.482", "Ti -1.338 10.038 54.584", "N -1.338 5.226 54.584", "Ti -2.306 3.307 46.174", "N 1.550 6.188 46.165", "Ti 0.587 9.073 48.261", "N 0.589 4.264 48.280", "Ti -0.374 7.151 50.381", "N -0.375 2.339 50.373", "Ti -1.338 5.226 52.482", "N 2.512 8.113 52.482", "Ti -2.300 3.301 54.584", "N 1.549 6.188 54.584", "Ti 2.517 8.108 46.173", "N -5.186 7.152 46.142", "Ti 1.548 6.187 48.251", "N -6.147 5.226 48.279", "Ti 0.587 4.264 50.379", "N -3.262 11.000 50.373", "Ti -0.376 2.339 52.482", "N -4.225 9.076 52.482", "Ti 2.512 8.113 54.584", "N -5.188 7.151 54.584", "Ti -4.223 9.068 46.177", "N -4.225 4.265 46.152", "Ti -5.189 7.150 48.266", "N -1.340 10.038 48.279", "Ti -6.152 5.225 50.368", "N -2.301 8.113 50.373", "Ti -3.263 11.000 52.482", "N -3.263 6.188 52.482", "Ti -4.225 9.076 54.584", "N -4.225 4.264 54.584", "Ti -3.266 6.192 46.184", "N 0.586 9.075 46.175", "Ti -4.225 4.263 48.262", "N -0.379 7.150 48.282", "Ti -1.337 10.037 50.367", "N -1.339 5.226 50.372", "Ti -2.300 8.113 52.482", "N -2.300 3.301 52.482", "Ti -3.263 6.188 54.584", "N 0.587 9.076 54.584", "Ti -0.383 7.153 46.168", "N -0.375 2.338 46.175", "Ti -1.338 5.227 48.262", "N 2.513 8.112 48.284", "Ti -2.300 3.300 50.382", "N 1.549 6.188 50.369", "Ti 0.587 9.076 52.482", "N 0.587 4.263 52.482", "Ti -0.376 7.151 54.584", "N -0.376 2.339 54.584", "Ti 0.592 4.261 46.172", "N -3.265 10.998 46.151", "Ti -0.376 2.342 48.261", "N -4.224 9.073 48.274", "Ti 2.510 8.113 50.382", "N -5.187 7.150 50.374", "Ti 1.549 6.188 52.482", "N -6.150 5.226 52.482", "Ti 0.587 4.264 54.584", "N -3.263 11.000 54.584"], "doped": ["Si 1.914 4.133 7.783", "Si -3.861 3.785 9.069", "Si -3.869 5.715 10.429", "Si -1.946 1.908 11.788", "Si -1.952 3.834 13.149", "Si -3.879 11.534 14.511", "Si -0.036 1.912 15.872", "Si -1.963 9.615 17.234", "Si 1.914 7.982 7.783", "Si -3.861 7.634 9.068", "Si -3.869 9.565 10.428", "Si -1.946 5.758 11.789", "Si -1.952 7.684 13.150", "Si -0.030 3.835 14.511", "Si -0.036 5.761 15.872", "Si -5.812 5.766 17.234", "Si -1.936 4.133 7.783", "Si -3.861 11.484 9.068", "Si -0.019 1.865 10.428", "Si -1.946 9.607 11.788", "Si -5.802 3.834 13.149", "Si -0.029 7.685 14.511", "Si -0.036 9.611 15.872", "Si 1.887 5.766 17.234", "Si -1.936 7.982 7.782", "Si -0.011 3.785 9.069", "Si -0.019 5.715 10.429", "Si -5.796 5.758 11.788", "Si 1.897 3.834 13.149", "Si -3.879 3.835 14.511", "Si -3.885 5.762 15.872", "Si -1.963 1.916 17.234", "Si -5.786 4.133 7.783", "Si -0.011 7.634 9.068", "Si -0.019 9.565 10.428", "Si 1.904 5.758 11.788", "Si 1.898 7.684 13.149", "Si -3.879 7.685 14.511", "Si -3.885 9.611 15.872", "Si -1.963 5.766 17.234", "H 1.915 5.606 7.581", "H -5.786 7.416 6.410", "H -1.936 1.756 7.579", "H 1.914 7.415 6.410", "H -1.935 3.566 6.410", "H -1.937 5.606 7.581", "H -1.935 9.455 7.579", "H -1.936 7.415 6.410", "H -5.785 5.606 7.580", "H -5.785 3.566 6.410", "Si -5.819 3.842 18.595", "Si -0.046 7.696 19.957", "Si -0.052 9.622 21.319", "Si 1.871 5.777 22.681", "Si 1.865 7.703 24.044", "Si -3.912 7.706 25.405", "Si -3.920 9.631 26.768", "Si -1.992 5.775 28.121", "Si -2.001 7.693 29.482", "Si -0.083 3.861 30.864", "Si 1.881 3.842 18.595", "Si -3.896 3.846 19.956", "Si -3.902 5.771 21.318", "Si -1.979 1.927 22.681", "Si -1.986 3.852 24.044", "Si -3.910 11.556 25.406", "Si -0.064 1.934 26.767", "Si -1.999 9.631 28.132", "Si -5.851 3.861 29.492", "Si -0.081 7.710 30.847", "Si 1.880 7.692 18.595", "Si -3.896 7.695 19.957", "Si -3.903 9.622 21.317", "Si -1.980 5.775 22.681", "Si -1.988 7.703 24.040", "Si -0.059 3.855 25.401", "Si -0.068 5.783 26.759", "Si -5.842 5.792 28.137", "Si 1.843 3.880 29.494", "Si -3.922 3.853 30.851", "Si -1.969 3.842 18.595", "Si 3.803 7.696 19.956", "Si -0.053 1.923 21.318", "Si -1.980 9.626 22.678", "Si -5.837 3.853 24.039", "Si -0.066 7.708 25.400", "Si -0.076 9.634 26.761", "Si 1.849 5.795 28.125", "Si 1.841 7.729 29.479", "Si -3.926 7.722 30.841", "Si -1.969 7.692 18.595", "Si -0.046 3.847 19.957", "Si -0.052 5.772 21.320", "Si -5.829 5.776 22.678", "Si -5.833 7.701 24.040", "Si -3.917 3.858 25.401", "Si -3.920 5.781 26.767", "Si -2.000 1.941 28.114", "Si -1.998 3.853 29.488", "Si 3.760 7.739 30.839", "Si -0.086 5.791 32.216", "Si -5.851 5.739 33.632", "Si -5.804 7.657 34.963", "Si -3.799 3.933 36.449", "Si -3.007 5.904 37.770", "Si -0.091 9.626 32.219", "Si 1.878 5.710 33.533", "Si 1.909 7.592 34.886", "Si -3.912 7.758 36.456", "Si -4.629 9.513 37.961", "Si -3.967 5.790 32.192", "Si -2.020 1.897 33.578", "Si -2.074 3.927 34.805", "Si 3.725 7.600 36.461", "Si -0.801 1.948 37.353", "Si -3.914 9.666 32.181", "Si -2.055 5.878 33.527", "Si -2.092 7.848 34.877", "Si -0.155 3.790 36.089", "Si -0.508 5.770 37.231", "Si -0.077 1.942 32.243", "Si -2.018 9.762 33.585", "Si -5.831 3.893 35.135", "Si -0.099 7.747 36.060", "Si -3.195 1.847 37.357", "Ti -3.240 11.088 39.950", "N -3.266 6.140 39.564", "Ti -4.312 9.115 41.902", "N -4.200 4.259 41.924", "Ti -5.172 7.145 43.995", "N -1.328 10.032 44.075", "Ti -2.196 8.241 39.952", "N -2.262 3.323 39.915", "Ti -3.226 6.181 41.902", "N 0.605 9.076 41.971", "Ti -4.221 4.267 44.017", "N -0.369 7.145 44.066", "Ti 0.657 9.078 39.892", "N 0.563 4.085 39.928", "Ti -0.281 7.107 41.953", "N -0.370 2.308 41.993", "Ti -1.329 5.224 44.038", "N 2.518 8.101 44.081", "Pt 1.070 6.617 38.675", "N -6.136 5.214 39.834", "Ti 0.635 4.322 41.937", "N -3.261 10.996 41.937", "Ti -0.359 2.316 44.084", "N -4.221 9.070 44.033", "Ti -5.313 7.086 39.924", "N -1.333 10.056 39.882", "Ti -6.172 5.238 41.977", "N -2.300 8.121 41.914", "Ti -3.257 10.991 44.042", "N -3.248 6.186 44.027", "Ti -4.235 4.175 39.942", "N -0.481 7.255 39.932", "Ti -1.304 10.022 41.976", "N -1.307 5.221 41.926", "Ti -2.304 8.108 44.014", "N -2.289 3.297 44.076", "Ti -1.183 5.118 39.907", "N 2.545 8.130 39.945", "Ti -2.232 3.263 41.978", "N 1.557 6.178 42.018", "Ti 0.595 9.073 44.079", "N 0.598 4.253 44.067", "Ti -0.361 2.286 39.868", "N -4.056 9.055 39.638", "Ti 2.473 8.037 41.950", "N -5.169 7.144 41.900", "Ti 1.571 6.177 44.130", "N -6.139 5.219 44.074", "Ti -6.139 5.220 46.172", "N -2.295 8.108 46.143", "Ti -3.250 10.993 48.262", "N -3.259 6.185 48.266", "Ti -4.225 9.076 50.370", "N -4.223 4.262 50.373", "Ti -5.188 7.151 52.482", "N -1.338 10.038 52.482", "Ti -6.150 5.226 54.584", "N -2.300 8.113 54.584", "Ti -1.330 10.037 46.173", "N -1.329 5.221 46.151", "Ti -2.296 8.108 48.260", "N -2.298 3.300 48.278", "Ti -3.260 6.187 50.364", "N 0.588 9.075 50.373", "Ti -4.225 4.263 52.482", "N -0.376 7.151 52.482", "Ti -1.338 10.038 54.584", "N -1.338 5.226 54.584", "Ti -2.294 3.304 46.169", "N 1.555 6.184 46.183", "Ti 0.584 9.076 48.260", "N 0.592 4.258 48.284", "Ti -0.370 7.147 50.377", "N -0.373 2.337 50.371", "Ti -1.338 5.226 52.482", "N 2.512 8.113 52.482", "Ti -2.300 3.301 54.584", "N 1.549 6.188 54.584", "Ti 2.517 8.106 46.183", "N -5.180 7.147 46.139", "Ti 1.552 6.181 48.246", "N -6.142 5.223 48.273", "Ti 0.590 4.263 50.374", "N -3.259 10.998 50.374", "Ti -0.376 2.339 52.482", "N -4.225 9.076 52.482", "Ti 2.512 8.113 54.584", "N -5.188 7.151 54.584", "Ti -4.211 9.063 46.171", "N -4.217 4.260 46.146", "Ti -5.179 7.144 48.266", "N -1.335 10.035 48.275", "Ti -6.151 5.224 50.367", "N -2.298 8.111 50.372", "Ti -3.263 11.000 52.482", "N -3.263 6.188 52.482", "Ti -4.225 9.076 54.584", "N -4.225 4.264 54.584", "Ti -3.262 6.182 46.170", "N 0.594 9.068 46.171", "Ti -4.220 4.261 48.266", "N -0.374 7.147 48.279", "Ti -1.335 10.035 50.370", "N -1.338 5.224 50.372", "Ti -2.300 8.113 52.482", "N -2.300 3.301 52.482", "Ti -3.263 6.188 54.584", "N 0.587 9.076 54.584", "Ti -0.382 7.146 46.167", "N -0.369 2.332 46.168", "Ti -1.337 5.223 48.262", "N 2.517 8.109 48.287", "Ti -2.295 3.297 50.374", "N 1.552 6.185 50.370", "Ti 0.587 9.076 52.482", "N 0.587 4.263 52.482", "Ti -0.376 7.151 54.584", "N -0.376 2.339 54.584", "Ti 0.599 4.253 46.183", "N -3.259 10.994 46.152", "Ti -0.371 2.336 48.252", "N -4.219 9.069 48.273", "Ti 2.512 8.109 50.380", "N -5.184 7.147 50.374", "Ti 1.549 6.188 52.482", "N -6.150 5.226 52.482", "Ti 0.587 4.264 54.584", "N -3.263 11.000 54.584"]}, "run_times": ["r²SCAN relaxation in our DFT code, 25 runs (253 atoms): 575 to 2,090 s each on 16 vCPUs (AMD EPYC).", "search of the dopant's sites with the learned potential PET-MAD (253 atoms): 645 s on 16 vCPUs (AMD EPYC).", "r²SCAN single point in our DFT code, 10 runs (253 to 506 atoms): 496 to 1,404 s each on 32 vCPUs (AMD EPYC).", "HSE06 single point in our DFT code, 8 runs (253 atoms): 318 to 386 s each on 32 vCPUs (AMD EPYC).", "r²SCAN single point in our DFT code, 8 runs (253 atoms): 158 to 193 s each on 16 vCPUs (AMD EPYC).", "r²SCAN relaxation in our DFT code, 3 runs (506 atoms): 919 to 1,424 s each on 32 vCPUs (AMD EPYC).", "r²SCAN band edges of a bulk crystal in our DFT code, 2 runs (2 atoms): 5 s each on 16 vCPUs (AMD EPYC).", "HSE06 band edges of a bulk crystal in our DFT code (2 atoms): 7 s on 16 vCPUs (AMD EPYC)."]}